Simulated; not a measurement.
{"material": "amorphous Nb₆₁Si₂₆Zr₁₃ oxide", "family": "optical oxide films and glasses", "design": {"base": "Nb", "second": "Si", "second_percent": 26, "third": "Zr", "third_percent": 13, "fourth": null, "fourth_percent": 0}, "nominal_atomic_percent": {"Nb": 18.46, "O": 69.74, "Si": 7.87, "Zr": 3.93}, "method": "One cell of this glass, which learned potentials quenched from the melt and DFT then relaxed. One cell's values scatter about the glass's. Springs kept the hot anions from pairing. So fast a quench leaves more disorder than a real glass has, and the composition may really crystallise or unmix. VASP then calculated the cells in r²SCAN+rVV10 at one k-point, without spin. A learned potential proposes how the ions follow a strain or a field, and directions in which it slides are pinned. That can leave one cell's modulus a fifth too high. The moduli are Voigt's averages, an upper bound. Neighbours are counted within 1.32 times the cation's usual distance to its three nearest anions, and their means are over the cations. The mean bond length averages each kind of bond's median. The formation energy is from the elements' crystals and molecules, with no correction. The electrons' responses are plain r²SCAN's. The spectrum is of independent electrons on a finer mesh, with the empty bands raised by HSE06's shift. Tauc's line is fitted where α is 30,000 to 200,000 per cm, and no gap is given where it ends well below the cells' lowest transitions. The index is at 633 nm, from ε∞ in a finite field, with that spectrum's dispersion.", "check_against_measurements": {"summary": "Against measurements on dense films and bulk glasses of oxides and oxynitrides, this method's mean error, and its root-mean-square error in a change, were: density 1% low and 5% (45 cases); Young's modulus 18% low and 21% (29 cases); index 1% high and 3% (34 cases); dielectric constant κ 3% low and 37% (76 cases); Tauc gap 13% low and 23% (31 cases, and 1 with no value). Over amorphous materials of all sorts, they were 1% high and 2% for 50 bond lengths, and 1% high and 13% for 53 coordination numbers. No formation energy or thermal conductivity was compared.", "properties": {"density": {"bar": "met", "least_change_taken_as_resolved": "12%"}, "Young's modulus": {"bar": "missed, with an error in a change of 21% (23% among films), against a bar of 11% and 64% for predicting no change", "least_change_taken_as_resolved": "26%"}, "refractive index": {"bar": "missed, with an error in a change of 4.1% among films, against a bar of 3.5% and 19% for predicting no change", "least_change_taken_as_resolved": "7%"}, "dielectric constant κ": {"bar": "missed, with an error in a change of 37% (45% among films), against a bar of 15% and 90% for predicting no change", "least_change_taken_as_resolved": "57%"}, "Tauc gap": {"bar": "missed, with an error in a change of 23%, against a bar of 9% and 39% for predicting no change", "least_change_taken_as_resolved": "26%"}, "mean bond length": {"bar": "missed, with an error in a change of 2.7% among films, against a bar of 2% and 22% for predicting no change", "least_change_taken_as_resolved": "4%"}, "mean coordination number": {"bar": "missed, with an error in a change of 13% (15% among films), against a bar of 10% and 69% for predicting no change", "least_change_taken_as_resolved": "17%"}}}, "atoms_in_the_cell": {"Nb": 18, "O": 69, "Si": 8, "Zr": 4}, "density_g_per_cm3": 3.937, "youngs_modulus_gpa": 78.693, "mean_coordination": 5.3, "mean_bond_length_angstrom": 1.923, "formation_energy_ev_per_atom": -2.935, "static_dielectric_constant": 15.466, "refractive_index": 1.986, "tauc_gap_ev": 4.234, "bulk_modulus_gpa": 59.526, "shear_modulus_gpa": 30.747, "electronic_dielectric_constant": 3.772, "hse06_gap_between_levels_at_gamma_ev": 4.394, "failures": [], "structure_from_the_learned_potential": {"cubic_cell_side_angstrom": 11.262, "positions_angstrom": {"Nb": [[1.128, 6.136, 8.334], [6.941, 2.459, 4.649], [6.51, 3.433, 8.499], [2.545, 4.14, 2.868], [9.831, 7.547, 0.831], [1.886, 9.394, 5.962], [10.134, 7.703, 6.492], [8.335, 4.298, 1.849], [1.637, 3.671, 5.733], [0.146, 4.463, 0.008], [0.834, 9.104, 10.433], [8.266, 0.896, 1.441], [0.029, 0.729, 0.614], [6.536, 6.168, 10.835], [5.597, 5.959, 2.679], [8.248, 9.71, 10.536], [10.212, 3.556, 7.969], [6.998, 8.201, 8.154]], "O": [[0.404, 2.369, 0.019], [9.436, 11.255, 0.004], [1.895, 2.065, 6.605], [1.425, 5.064, 9.78], [6.317, 8.198, 6.384], [7.072, 0.001, 11.222], [7.972, 8.414, 3.826], [4.899, 10.781, 9.861], [10.68, 5.621, 7.787], [1.655, 4.293, 1.288], [1.447, 9.835, 4.241], [1.411, 4.886, 4.156], [8.391, 3.324, 7.807], [2.732, 8.884, 10.403], [10.028, 7.268, 2.656], [4.875, 5.922, 6.329], [1.817, 2.419, 3.883], [2.668, 9.856, 7.999], [5.494, 10.0, 4.755], [10.164, 4.295, 1.489], [8.29, 3.424, 3.45], [3.334, 1.213, 8.687], [4.904, 1.239, 0.625], [3.635, 8.44, 5.771], [6.582, 6.295, 8.633], [0.681, 10.991, 10.119], [9.47, 6.574, 5.121], [6.104, 7.308, 1.384], [8.153, 1.506, 5.349], [6.383, 4.846, 1.276], [6.013, 1.675, 8.847], [8.536, 6.184, 0.473], [10.03, 1.147, 2.055], [9.854, 8.802, 10.336], [2.055, 5.021, 7.082], [5.164, 11.086, 7.213], [6.378, 1.857, 2.735], [0.258, 8.887, 0.885], [11.101, 1.986, 8.382], [3.999, 0.499, 2.937], [11.152, 6.363, 0.155], [7.826, 5.93, 3.084], [3.776, 5.676, 2.609], [5.83, 4.643, 4.135], [0.86, 7.775, 6.446], [4.942, 8.343, 8.662], [6.218, 3.586, 6.307], [0.778, 10.735, 6.713], [8.743, 7.642, 7.836], [10.225, 4.08, 9.865], [8.263, 8.874, 1.092], [7.628, 9.937, 8.745], [5.383, 1.387, 5.106], [7.605, 10.923, 2.623], [11.043, 3.654, 6.228], [5.425, 7.654, 3.844], [9.831, 9.259, 5.886], [0.494, 7.889, 9.049], [3.208, 11.14, 5.458], [4.783, 4.113, 8.418], [2.848, 7.228, 8.418], [5.276, 9.889, 1.17], [1.373, 0.261, 1.755], [3.622, 3.868, 5.202], [8.023, 2.698, 0.847], [7.111, 8.045, 10.251], [6.954, 4.306, 10.064], [4.783, 6.104, 10.48], [4.02, 3.026, 2.328]], "Si": [[5.416, 11.061, 0.11], [4.823, 11.254, 5.623], [5.037, 4.525, 5.568], [5.16, 8.447, 5.257], [3.393, 8.737, 8.9], [4.851, 1.668, 2.196], [8.796, 7.063, 3.732], [4.796, 0.576, 8.61]], "Zr": [[1.481, 0.735, 8.055], [4.549, 6.091, 8.299], [6.614, 9.124, 2.537], [2.203, 0.452, 3.646]]}}, "structure_relaxed_by_dft": {"cubic_cell_side_angstrom": 11.239, "positions_angstrom": {"Nb": [[1.144, 6.155, 8.268], [6.901, 2.452, 4.604], [6.505, 3.419, 8.46], [2.557, 4.18, 2.875], [9.823, 7.543, 0.845], [1.862, 9.355, 5.979], [10.131, 7.628, 6.418], [8.325, 4.257, 1.76], [1.621, 3.63, 5.705], [0.199, 4.46, 11.204], [0.87, 9.097, 10.469], [8.2, 0.972, 1.526], [11.236, 0.779, 0.625], [6.577, 6.174, 10.779], [5.627, 5.936, 2.654], [8.242, 9.749, 10.573], [10.176, 3.558, 7.969], [7.012, 8.256, 8.149]], "O": [[0.443, 2.397, 11.226], [9.399, 0.04, 0.069], [1.871, 2.042, 6.612], [1.423, 5.042, 9.724], [6.306, 8.216, 6.389], [7.041, 0.054, 0.02], [7.942, 8.322, 3.835], [4.919, 10.737, 9.825], [10.648, 5.65, 7.777], [1.677, 4.323, 1.284], [1.427, 9.777, 4.256], [1.374, 4.874, 4.135], [8.364, 3.312, 7.752], [2.773, 8.906, 10.42], [10.0, 7.208, 2.661], [4.889, 5.92, 6.297], [1.78, 2.414, 3.914], [2.668, 9.839, 7.998], [5.454, 9.967, 4.728], [10.148, 4.277, 1.438], [8.239, 3.279, 3.333], [3.334, 1.208, 8.681], [4.772, 1.211, 0.585], [3.617, 8.407, 5.785], [6.622, 6.332, 8.587], [0.67, 10.98, 10.129], [9.417, 6.435, 5.121], [6.116, 7.306, 1.399], [8.079, 1.501, 5.367], [6.345, 4.828, 1.236], [6.01, 1.669, 8.844], [8.505, 6.159, 0.473], [9.994, 1.281, 2.049], [9.843, 8.831, 10.351], [2.057, 5.017, 7.047], [5.166, 11.083, 7.175], [6.338, 1.763, 2.64], [0.28, 8.827, 0.934], [11.066, 1.988, 8.373], [3.923, 0.456, 2.914], [11.113, 6.344, 0.154], [7.813, 5.839, 3.065], [3.788, 5.681, 2.629], [5.845, 4.593, 4.122], [0.885, 7.701, 6.514], [4.961, 8.356, 8.654], [6.175, 3.545, 6.303], [0.752, 10.686, 6.742], [8.769, 7.774, 7.771], [10.176, 4.101, 9.839], [8.259, 8.859, 1.121], [7.602, 9.993, 8.79], [5.328, 1.385, 5.016], [7.661, 10.871, 2.664], [11.026, 3.664, 6.233], [5.423, 7.601, 3.864], [9.949, 9.127, 5.629], [0.531, 7.868, 9.117], [3.171, 11.115, 5.474], [4.782, 4.127, 8.407], [2.875, 7.22, 8.436], [5.28, 9.864, 1.178], [1.309, 0.252, 1.776], [3.605, 3.87, 5.166], [7.951, 2.721, 0.726], [7.128, 8.059, 10.228], [6.972, 4.336, 10.002], [4.809, 6.123, 10.452], [3.988, 3.001, 2.356]], "Si": [[5.389, 11.037, 0.109], [4.792, 11.235, 5.588], [5.026, 4.51, 5.547], [5.14, 8.408, 5.262], [3.412, 8.738, 8.911], [4.775, 1.623, 2.164], [8.771, 6.972, 3.733], [4.798, 0.573, 8.587]], "Zr": [[1.471, 0.721, 8.086], [4.581, 6.105, 8.282], [6.606, 9.108, 2.567], [2.143, 0.438, 3.668]]}}, "run_times": ["melt and quench on the learned potential PET-MAD-S 1.6, 6 runs (96 to 103 atoms): 3,852 to 4,677 s each on 4 vCPUs (Intel Xeon).", "r²SCAN+rVV10 relaxation in VASP, 6 runs (96 to 103 atoms): 295 to 585 s each on 16 vCPUs (AMD EPYC, Intel Xeon).", "r²SCAN response to a field in VASP, 4 runs (96 to 99 atoms): 1,365 to 2,463 s each on 16 vCPUs (Intel Xeon).", "r²SCAN+rVV10 force constants in VASP, 4 runs (96 to 99 atoms): 456 to 862 s each on 16 vCPUs (AMD EPYC, Intel Xeon).", "r²SCAN+rVV10 elastic constants in VASP, 6 runs (96 to 103 atoms): 795 to 2,155 s each on 16 vCPUs (AMD EPYC, Intel Xeon).", "HSE06 levels in VASP, 4 runs (96 to 99 atoms): 229 to 238 s each on 16 vCPUs (AMD EPYC, Intel Xeon).", "r²SCAN optical spectrum in VASP, 4 runs (96 to 99 atoms): 619 to 1,046 s each on 16 vCPUs (AMD EPYC, Intel Xeon).", "r²SCAN response to a field in VASP (again, by damped steps, as the Born charges had missed their sum rule) (99 atoms): 2,760 s on 16 vCPUs (Intel Xeon)."]}